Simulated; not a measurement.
{"formula": "Y8GeSe3S4", "space_group": "R-3m", "property": "optical response and colour of a metal", "method": {"name": "r²SCAN", "program": "dft", "known_error": "In our tests on 21 metals, its reflectance near 633 nm missed the measured one by 4 percentage points in the median, but by 19 to 28 in copper, TiN and AuAl₂, and in an earlier test by 38 in VN."}, "notes": ["The spectrum is that of independent particles, without local fields or spin–orbit coupling. The free electrons' damping isn't calculated, but taken as 0.1 eV. The transitions between bands are smeared by 0.1 eV, and their lifetimes, which would smooth peaks and dips, are left out.", "A reflectance is a flat surface's at normal incidence, and the colour is that of its mirror reflection in daylight. They and ε are means over polarisations. The film is free-standing and has that mean ε, and the sunlight is AM1.5G. The sphere is far smaller than the wavelength, and a value for a range is a mean over photon energy.", "The lowest plasmon is taken as the first energy at which ε₁ rises through zero with an ε₂ under 2, or under 5 if that zero is sharp. The strongest peak of energy loss can lie far higher. Over 8 eV ε₁ often grazes zero, so the plasmon can be many eV wide, and another zero could have counted. Its energy hasn't been tested against measurement."], "structure": {"cell": {"a": 8.01, "c": 19.645}, "sites": [["Y", "6c", 0, 0, 0.2425], ["Y", "18h", 0.1613, 0.8387, 0.0868], ["Ge", "3a", 0, 0, 0], ["Se", "9e", 0.5, 0, 0], ["S", "3b", 0, 0, 0.5], ["S", "9d", 0.5, 0, 0.5]], "relaxed_in": "r²SCAN", "starting_structure": "a calculated one from the Alexandria database"}, "values": {"unscreened_plasma_energy_of_free_electrons_eV": 3.79, "least_unscreened_plasma_energy_over_polarisations_eV": 3.48, "polarisation_of_plasmon_and_onset": "across c", "lowest_plasmon_eV": 17.27, "interband_onset_eV": null, "reflectance_percent": {"450 nm": 21, "550 nm": 27, "633 nm": 37, "650 nm": 43}, "permittivity_at_633_nm": {"ε1": -1.4, "ε2": 3.7}, "interband_ε2": {"0.5 eV": 50, "0.75 eV": 39, "1 eV": 15, "1.25 eV": 7.3, "1.5 eV": 5.0, "2 eV": 3.6, "3 eV": 4.5, "5 eV": 5.2}, "plasmonic_quality_−ε1/ε2_at_633_nm": 0.37, "colour_CIELAB": {"L*": 60, "a*": 3, "b*": 10, "C*": 11}, "sunlight_absorbed_by_an_opaque_piece_percent": 45, "daylight_through_a_10_nm_film_percent": 64, "width_of_hyperbolic_range_eV": 0.0, "absorption_of_a_small_sphere_in_water_um2_per_um3": {"400 to 700 nm": 33, "700 to 1350 nm": 13}, "mean_interband_ε2_from_800_to_2500_nm": 21}, "ground_state": {"method": "r²SCAN", "program": "dft", "energy_above_hull_meV_per_atom": 9, "magnetic_order": "none"}, "notes_on_the_results": {"notes": ["The free electrons' plasma energy is 3.79 eV (3.9 across c and 3.5 along c). The plasmon is given for light polarised across c, where the crystal conducts best. That polarisation's ε₁ first rises through zero at 2.12 eV, but with an ε₂ of 4.1 that is too damped to count as a plasmon. With such a loss a zero counts only if its width is under a fifth of its energy, and this one's width is 1.66 eV. The lowest zero that is sharp, or has little loss, is the plasmon at 17.27 eV.", "Up to 8 eV, the mean ε₂ of the transitions between bands has local peaks of 4.9 at 2.4 eV and 7.8 at 5.7 eV. For light polarised across c, the ε₂ of the transitions between bands is already over 1 at 0.3 eV, the lowest energy that is looked at, so no onset is given. A clear window, in which it stays under 1 just above the plasmon, is looked for only where the plasmon lies under 5 eV.", "At 633 nm, depending on the polarisation, it reflects 35% across c and 40% along c, a contrast of 5 points.", "Between 0.5 and 5 eV, a small sphere of it in water absorbs with its most prominent peak at 1.82 eV, where its cross-section for each volume is 56 μm² per μm³ and ε is −3.2 + 3.1i for the polarisation that absorbs most. The sphere's plasmon needs ε₁ near −3.5 and a small ε₂.", "From 7.74 eV to 7.94 eV, ε₁ is negative for one polarisation and positive for another, and that is the widest of several such stretches. But to count as hyperbolic it has to be larger in size than ε₂ in both, and no such range is 0.05 eV wide. Within that stretch it comes nearest at 7.87 eV, where ε is 0.17 + 6.3i across c and −0.18 + 6.3i along c."]}, "run_times": {"this_property": ["r²SCAN single point with independent-particle optics (16 atoms, 6×6×6 k-mesh, 230 bands, k·p interpolation between the k-points): 1.9 min on 4 vCPUs (AMD EPYC)."]}}